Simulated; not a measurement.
{"formula": "YbCuPb", "space_group": "P6_3/mmc", "property": "plasma frequency and Fermi velocity", "method": {"name": "r²SCAN", "program": "The DFT code and BoltzTraP2 26.3.1", "known_error": "In our tests on 28 metals, its plasma frequencies missed the measured ones by 13% in the median and were mostly too high, most of all in the magnets Fe and FeSn, at 1.7 and 2.6 times the measured."}, "notes": ["BoltzTraP2 interpolated the bands from 5220 irreducible k-points. The sums over the Fermi surface are at 300 K, without spin–orbit coupling. The plasma frequency is Drude's, unscreened. All electrons are taken to have one mean free path λ, which isn't calculated. Correlations that make electrons heavier are left out.", "The remaining notes are on the crystal's structure and ground state.", "A real form can lie above another if it is made at high pressure or temperature. DFT can also misrank two forms, as r²SCAN puts rutile above anatase, and hcp Co above bcc.", "r²SCAN binds trivalent Yb too weakly, by about 0.6 eV for each Yb atom beyond its usual error, and divalent YbCl₂ by 0.4, in our tests against measurement. It also puts Yb's filled 4f levels too high, which narrows the gap of a compound of divalent Yb or closes it."], "caution": "The crystal's structure or ground state is in some doubt; see the notes after the results.", "values": {"plasma_frequency_eV": 3.93, "rms_fermi_velocity_1e5_m_per_s": 4.25, "resistivity_times_mean_free_path_1e-16_ohm_m2": 13.9, "lowest_plasma_frequency_eV": 3.2, "highest_plasma_frequency_eV": 5.1, "resistivity_times_mean_free_path_along_best_axis_1e-16_ohm_m2": 8.75, "resistivity_times_mean_free_path_along_worst_axis_1e-16_ohm_m2": 19.8}, "structure": {"cell": {"a": 4.621, "c": 7.306}, "sites": [["Yb", "2a", 0, 0, 0], ["Cu", "2c", "1/3", "2/3", 0.25], ["Pb", "2d", "1/3", "2/3", 0.75]], "relaxed_in": "r²SCAN", "starting_structure": "a calculated one from the Materials Project"}, "ground_state": {"method": "r²SCAN", "program": "dft", "energy_above_hull_meV_per_atom": 51, "magnetic_order": "none"}, "notes_on_the_results": {"notes": ["The plasma frequency is 3.20 eV in the ab plane and 5.10 along c, with a root mean square of 3.93. On their own k-mesh, these sums have 0.74 states per eV and atom at the Fermi level.", "The resistivity times λ is 19.8 × 10⁻¹⁶ Ω m² in the ab plane and 8.75 along c, with a harmonic mean of 13.9.", "The remaining notes are on the crystal's structure and ground state.", "Another structure of this formula, one built by analogy with a form of LuCuPb, in space group P6_3mc, lies 10 meV per atom below the crystal.", "Spin–orbit coupling takes the ground state's density of states at the Fermi level from 0.80 to 1.82 per eV per atom. So large a change may come from a sharp peak, and is then unreliable."]}, "run_times": {"this_property": ["r²SCAN single point with band energies, 2 runs (6 atoms, 486 k-points): 19 s (bands at 56 k-points) and 21 s (bands at 120 k-points) on 4 vCPUs (AMD EPYC).", "r²SCAN single point with band energies, 14 runs (6 atoms, 486 k-points): from 12 s (bands at 320 k-points) to 46 s (bands at 1,044 k-points) on 16 vCPUs (AMD EPYC), summing to 5.2 min.", "BoltzTraP2, band interpolation and Boltzmann transport, 5 runs (6 atoms, 19 bands): from 13 s (56 irreducible k-points) to 57 s (1,911 irreducible k-points) on 4 vCPUs (AMD EPYC), summing to 2.1 min.", "BoltzTraP2, band interpolation and Boltzmann transport (6 atoms, 19 bands, 5,220 irreducible k-points): 3.0 min on 32 vCPUs (Intel Xeon).", "Together these used 3.2 vCPU-hours."]}}